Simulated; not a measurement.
{"formula": "NbFeB2", "space_group": "Pnma", "property": "magnetic ground state among collinear orders", "method": {"name": "r²SCAN", "program": "dft", "known_error": "On metals of V to Ni other than oxides and halides in our tests, it told rightly whether a magnet has a net moment or is an antiferromagnet in 82 of 96, made strong magnets' net moments 14% too large on average, and gave moments to 13 of 22 that have no magnetic order. Its competing phases and elements may have used any of our builds. Put on one zero, their energies agreed within 0.13 meV per atom in nine of ten, but about one magnetic run in fifty ended in another state."}, "notes": ["The moments are spins alone, and a site's is that within a sphere whose radius is about 0.4 of its atom's shortest bond.", "r²SCAN puts the magnetic metals Cr, Fe and Co too low in energy beside many of their compounds, so one that has been made can seem unstable, most of all where that element is among its competing phases.", "Plain r²SCAN's moments in the antiferromagnetic metals that we tested were about right where the measured ones are large, but 1 to 2 μB too high where those are about 2 μB or less. Plain r²SCAN also gives moments, small or large, to many metals that have no magnetic order."], "caution": "Some of these results are doubtful; see the notes after them.", "structure": {"cell": {"a": 6.159, "b": 3.077, "c": 8.272}, "sites": [["Nb", "4c", 0.1352, 0.25, 0.1345], ["Fe", "4c", 0.4911, 0.25, 0.891], ["B", "4c", 0.165, 0.25, 0.8308], ["B", "4c", 0.2493, 0.25, 0.4231]], "relaxed_in": "r²SCAN", "starting_structure": "a calculated one, made by putting other elements into a structure from the Materials Project or the Crystallography Open Database and relaxing it with the learned potential PET-OMat"}, "values": {"magnetic_order": "antiferromagnetic", "kind_of_order_is_decided_in_this_method": true, "net_moment_μB_per_formula_unit": 0.0, "site_moments_μB": {"Nb": [0.04, -0.04], "Fe": [2.15, -2.15]}, "list_of_orders": [{"order": "the ground state's order (spins opposed in none of the Fe–Fe pairs at 2.36 Å, all at 3.86 Å and 1/3 at 6.67 Å)", "energy_meV_per_magnetic_atom": -99}, {"order": "spins opposed in none of the Fe–Fe pairs at 2.36 Å, half at 3.86 Å and 5/6 at 6.67 Å", "energy_meV_per_magnetic_atom": -25}, {"order": "parallel spins", "energy_meV_per_magnetic_atom": 0}, {"order": "spins opposed in half of the Fe–Fe pairs at 2.36 Å, half at 3.86 Å and half at 6.67 Å", "energy_meV_per_magnetic_atom": 160}, {"order": "spins opposed in all of the Fe–Fe pairs at 2.36 Å, all at 3.86 Å and all at 6.67 Å (1.6 μB on Fe)", "energy_meV_per_magnetic_atom": 196}]}, "ground_state": {"method": "r²SCAN", "program": "dft", "energy_above_hull_meV_per_atom": 12}, "notes_on_the_results": {"notes": ["By their coarse meshes of k-points, the list's energies can be several meV off.", "Spins are parallel out to 3.08 Å, and opposed in all of the Fe–Fe pairs at 3.86 Å and in all at 4.94 Å. The spins form alternating (100) layers, 3.1 Å apart.", "This is the lowest state found from 18 collinear starts. The list's distances and energies, per Fe, are from rougher runs with fewer k-points, on the structure relaxed from parallel spins. With the two compared states relaxed and with the full k-points, this state lies 103 meV per Fe below parallel spins. The list leaves out further states, from +165 up."]}}